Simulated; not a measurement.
{"formula": "Sc3O3Se", "space_group": "R-3", "property": "spin–orbit splittings at the band edges", "method": {"name": "r²SCAN with spin–orbit coupling", "program": "dft", "known_error": "In our tests on 11 semiconductors with no atom heavier than tellurium, r²SCAN's split-off energies were typically 5% under the measured ones (in Carrier and Wei, arXiv:cond-mat/0403409), while its gaps are usually too narrow, and its spin splittings have had only one test against measurement (Sakano et al., arXiv:1205.3005)."}, "notes": ["The bands, and so the gap, were made self-consistent with spin–orbit coupling, with no atom moved.", "The crystal has an inversion, which with time reversal keeps every level twofold, so no band's spins are split.", "Coordinates of k are in the reciprocal axes of the conventional cell."], "caution": "The crystal's structure or ground state is in some doubt; see the notes after the results.", "structure": {"cell": {"a": 6.119, "c": 19.304}, "sites": [["Sc", "18f", -0.0007, 0.3322, 0.2353], ["O", "18f", 0.0025, 0.3284, 0.1236], ["Se", "6c", 0, 0, 0.3331]], "relaxed_in": "r²SCAN", "starting_structure": "a calculated one from the Alexandria database"}, "values": {"r²SCAN_gap_without_the_coupling_eV": 0.27, "r²SCAN_gap_with_the_coupling_eV": 0.27, "valence_top_at": "near k = (0.39, 0.06, 0.92)", "conduction_bottom_at": "zone-boundary point k = (0, 0, 1.5)", "valence_spin_splitting_meV": 0, "valence_spin_splitting_coefficient_α_eV_Å": 0, "conduction_spin_splitting_meV": 0, "conduction_spin_splitting_coefficient_α_eV_Å": 0}, "ground_state": {"method": "r²SCAN", "program": "dft", "energy_above_hull_meV_per_atom": 103, "magnetic_order": "none"}, "notes_on_the_results": {"notes": ["Without the coupling, neither edge is a threefold level that lies clear of the other bands, so no split-off energy is given.", "The remaining notes are on the crystal's structure and ground state.", "In r²SCAN, a gap as narrow as this crystal's is often half the real one, or less."]}, "run_times": {"this_property": ["r²SCAN+SOC single point with band energies (14 atoms, 81 k-points, with a search for the band edges over many further k-points): 26 s on 16 vCPUs (Intel Xeon)."]}}